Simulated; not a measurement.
{"formula": "Sr3BiAs", "space_group": "Pmmn", "property": "Seebeck coefficient against doping and temperature", "of": {"carriers": "holes"}, "method": {"name": "Boltzmann equation at a constant relaxation time, on r²SCAN's bands with spin–orbit coupling and without rVV10", "program": "The DFT code and BoltzTraP2 26.3.1", "known_error": "In our tests on 18 doped crystals with gaps under 1 eV in r²SCAN, it missed 76 measured coefficients by 24 μV/K in the median, and nine in ten by under 100. Our checks add no k-points between the lines that a note describes, so a value can occasionally be off by several times what they show, above all where many bands cross near an edge, as in a supercell."}, "notes": ["Each mass is that of one parabolic band with as many holes and the same conductivity or Seebeck coefficient. Those are of the holes alone, and count the undoped crystal's own among them.", "The values without an axis are for grains of all orientations side by side.", "While one sign of carrier conducts, the coefficient depends on how the relaxation time changes with energy, and not on its length. The second set of values has scattering in proportion to the density of states, which in doped crystals missed measurements by more, nearly always falling short, and sometimes had the wrong sign.", "Doping only moves the Fermi level in the static crystal's bands, which is crude at 10²¹ per cm³. Phonon drag and polarons are left out, and whether the crystal can be so doped or so heated isn't calculated.", "The remaining notes are on the crystal's structure and ground state.", "Without spin–orbit coupling, the gap in r²SCAN+rVV10 of a compound of Pb, Bi or Po can be far wider than the real one, as it is in PbTe and Bi₂Te₃.", "With spin–orbit coupling a gap in r²SCAN+rVV10 is usually too narrow, so it needn't be nearer the real one than the gap without."], "caution": "Some of these results are doubtful; see the notes after them.", "structure": {"origin_choice": 2, "cell": {"a": 4.816, "b": 7.645, "c": 9.748}, "sites": [["Sr", "2a", 0.25, 0.25, 0.0714], ["Sr", "4e", 0.25, 0.012, 0.6596], ["Bi", "2b", 0.25, 0.75, 0.1524], ["As", "2a", 0.25, 0.25, 0.3938]], "relaxed_in": "r²SCAN+rVV10", "starting_structure": "a guess, made by putting other elements into another crystal's structure, and relaxing or resizing it with learned potentials"}, "values": {"net_doping_per_cm3": [1e+18, 1e+19, 1e+20, 1e+21], "seebeck_coefficient_microvolt_per_K": {"300 K": [471, 276, 104, 55], "600 K": [564, 369, 184, 87], "900 K": [164, 428, 253, 115]}, "seebeck_coefficient_with_scattering_by_density_of_states_microvolt_per_K": {"300 K": [416, 223, 62, -39], "600 K": [500, 305, 116, -22], "900 K": [142, 350, 169, 11]}, "seebeck_coefficient_by_axis_microvolt_per_K": {"a": {"300 K": [464, 269, 97, 96], "600 K": [571, 376, 198, 128], "900 K": [269, 459, 284, 149]}, "b": {"300 K": [479, 284, 111, 11], "600 K": [563, 366, 176, 37], "900 K": [378, 416, 228, 68]}, "c": {"300 K": [460, 264, 92, 5], "600 K": [536, 345, 157, 44], "900 K": [-499, 310, 219, 90]}}, "conductivity_over_relaxation_time_1e18_per_ohm_m_s": {"300 K": [0.039, 0.38, 3.4, 13], "600 K": [0.029, 0.28, 2.5, 13], "900 K": [0.044, 0.2, 1.8, 11]}, "conductivity_over_relaxation_time_by_axis_1e18_per_ohm_m_s": {"a": {"300 K": [0.049, 0.48, 4.0, 19], "600 K": [0.036, 0.35, 3.1, 21], "900 K": [0.054, 0.27, 2.5, 20]}, "b": {"300 K": [0.058, 0.57, 5.4, 17], "600 K": [0.045, 0.44, 4.0, 15], "900 K": [0.052, 0.3, 2.7, 13]}, "c": {"300 K": [0.0093, 0.091, 0.72, 1.4], "600 K": [0.0061, 0.06, 0.5, 1.5], "900 K": [0.025, 0.04, 0.32, 1.5]}}, "undoped_seebeck_coefficient_microvolt_per_K": {"600 K": -148, "900 K": -159}, "undoped_seebeck_coefficient_with_scattering_by_density_of_states_microvolt_per_K": {"600 K": -245, "900 K": -122}, "undoped_seebeck_coefficient_by_axis_microvolt_per_K": {"a": {"600 K": -107, "900 K": -40}, "b": {"600 K": 243, "900 K": 152}, "c": {"600 K": -752, "900 K": -633}}, "undoped_conductivity_over_relaxation_time_1e18_per_ohm_m_s": {"600 K": 0.0015, "900 K": 0.042}, "undoped_conductivity_over_relaxation_time_by_axis_1e18_per_ohm_m_s": {"a": {"600 K": 0.0018, "900 K": 0.048}, "b": {"600 K": 0.0016, "900 K": 0.039}, "c": {"600 K": 0.0011, "900 K": 0.038}}, "undoped_carriers_of_each_sign_per_cm3": {"600 K": 2.2e+16, "900 K": 8.5e+17}, "fermi_level_below_the_valence_band_top_eV": {"300 K": [-0.08, -0.01, 0.08, 0.26], "600 K": [-0.22, -0.1, 0.04, 0.23], "900 K": [-0.37, -0.22, -0.03, 0.2]}, "conductivity_mass_in_electron_masses": {"300 K": [0.73, 0.74, 0.84, 2.2], "600 K": [0.98, 0.99, 1.1, 2.2], "900 K": [1.4, 1.4, 1.5, 2.5]}, "seebeck_mass_in_electron_masses": {"300 K": [0.84, 0.84, 0.81, 1.8], "600 K": [0.88, 0.88, 0.9, 1.5], "900 K": [1.0, 1.0, 1.1, 1.4]}, "highest_power_factor_over_relaxation_time_1e10_W_per_m_K2_s": {"300 K": 4.1, "600 K": 9.6, "900 K": 15}, "doping_at_that_power_factor_per_cm3": {"300 K": 5e+19, "600 K": 1e+21, "900 K": 7e+20}, "seebeck_coefficient_at_that_power_factor_microvolt_per_K": {"300 K": 154, "600 K": 87, "900 K": 133}, "with_a_coefficient_of_at_least_100_microvolt_per_K": {"highest_power_factor_over_relaxation_time_1e10_W_per_m_K2_s": {"600 K": 8.6}, "doping_at_that_power_factor_per_cm3": {"600 K": 1e+20}, "seebeck_coefficient_at_that_power_factor_microvolt_per_K": {"600 K": 160}}, "gap_of_these_bands_eV": 0.81}, "ground_state": {"method": "r²SCAN+rVV10", "program": "dft", "energy_above_hull_meV_per_atom": 0, "magnetic_order": "none"}, "notes_on_the_results": {"notes": ["The undoped crystal's own electrons and holes change the coefficient by 10 μV/K or more up to 10¹⁹ per cm³ at 900 K, and the second set's often at heavier doping and lower temperature too. Those values hang on the gap, and on giving electrons and holes the same relaxation time. r²SCAN usually makes a gap too narrow. HSE06 gives these bands a gap of 0.89 eV.", "The bands have a gap of 0.81 eV, against a gap of 1.10 eV without spin–orbit coupling.", "Within 0.3 eV of their top, the valence bands have maxima at the zone-boundary point k = (0, 0, 0.5) (one valley) and at a point near k = (0, 0.25, 0.5) (2 valleys, 0.28 eV lower). Here k is in the reciprocal axes of the conventional cell. Valleys with a barrier of under 15 meV between them count as one. Where two bands cross, the interpolation can make the crossing look like a valley.", "The sums count the calculated bands' states within 1.2 eV of the band edges, with BoltzTraP2's limit on the Fermi function's argument (fd._FD_XMAX) set to 60. For the second set, our script finds the mean squared velocity at each energy in bins of 0.005 meV, on up to eight randomly shifted k-meshes.", "BoltzTraP2 interpolated the bands from 404 k-points that symmetry leaves distinct, and misses further points near the edges by about 1 meV. The crystal's lattice planes lie up to 9.7 Å apart, so each k-point near a band edge was put on a line of 12 across the zone, at right angles to those planes. As a check, the sums were repeated with lines of half as many, and with a Fourier series that is smoother from one line to the next, each time with other random shifts. That changes the given tables of Seebeck coefficients and conductivities by 1% or less, with a coefficient's size taken as at least 86 μV/K and at most 500.", "The undoped values hang on the gap, and the coefficient above all on the assumption that electrons and holes have the same relaxation time. At 600 K they hold only for a perfect crystal, since a real one's defects can outnumber so few carriers. At 300 K so few carriers cross the gap that they aren't given.", "The highest power factor is sought among the dopings of 10¹⁷ to 10²¹ per cm³ that give the coefficient the carriers' own sign, and leave the Fermi level within 0.5 eV of the gap. At 600 K it is still rising at one of those limits. At 600 K its coefficient is under 100 μV/K in size, so the carriers' own conduction of heat would leave a poor thermoelectric.", "The remaining notes are on the crystal's structure and ground state.", "Learned potentials relaxed some other structures of this formula and put them higher, and DFT didn't calculate them, so one may still be lower."]}, "run_times": {"this_property": ["r²SCAN single point, 2 runs (10 atoms): 10 s (45 k-points) and 26 s (108 k-points) on 4 vCPUs (AMD EPYC).", "r²SCAN single point with band energies, 2 runs (10 atoms, 45 k-points): 13 s (bands at 15 k-points) and 21 s (bands at 55 k-points) on 4 vCPUs (AMD EPYC).", "r²SCAN+SOC single point with band energies, 4 runs (10 atoms, 45 k-points): from 9 s (bands at 4 k-points) to 48 s (bands at 106 k-points) on 16 vCPUs (AMD EPYC), summing to 1.8 min.", "r²SCAN+SOC single point with band energies, 2 runs (10 atoms, 45 k-points): 42 s (bands at 135 k-points) and 48 s (bands at 136 k-points) on 16 vCPUs (Intel Xeon).", "BoltzTraP2, band interpolation and Boltzmann transport, 3 runs (10 atoms, 10 bands): from 9 s to 13 s (both of those: 404 irreducible k-points) on 4 vCPUs (AMD EPYC), summing to 34 s.", "BoltzTraP2, band interpolation and search for valleys (10 atoms, 10 bands, 139 irreducible k-points): 6 s on 4 vCPUs (AMD EPYC).", "Together these used 60 vCPU-minutes."]}}